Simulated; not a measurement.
{"formula": "Cs2KAlH6", "space_group": "Fm-3m", "property": "refractive index and optical absorption", "method": {"name": "r²SCAN by independent particles, moved to HSE06's gap, without excitons, local fields, phonons or spin–orbit coupling", "program": "dft", "known_error": "In our tests on 54 crystals with direct gaps over 1.2 eV, it missed the refractive index measured below the gap by 3% on average, while Abbe numbers were about a quarter too high, and absorption near the edge was often only half the measured."}, "notes": ["The onsets share the error of HSE06's gap. In our tests on 150 semiconductors to which it gave 1 to 4 eV, HSE06 missed the measured gap by 0.3 eV on average, and was up to about 1 eV too narrow in ionic ones.", "The remaining notes are on the crystal's structure and ground state.", "The gap in r²SCAN is typically 20 to 30% too narrow, by our tests."], "structure": {"cell": {"a": 8.842}, "sites": [["Cs", "8c", 0.25, 0.25, 0.25], ["K", "4a", 0, 0, 0], ["Al", "4b", 0.5, 0.5, 0.5], ["H", "24e", 0.299, 0, 0]], "relaxed_in": "r²SCAN", "starting_structure": "a calculated one from the Alexandria database"}, "values": {"refractive_index_at_long_wavelengths": 1.8, "electronic_permittivity": 3.23, "refractive_index_at_589_nm": 1.84, "abbe_number": 25, "onset_of_direct_absorption_at_1_per_μm_eV": 4.9, "onset_above_band_gap_eV": 0.95, "onset_of_direct_absorption_at_10_per_μm_eV": 5.16, "direct_absorption_at_589_nm_per_μm": 0, "efficiency_of_an_ideal_solar_cell_0.5_μm_thick_by_direct_absorption_percent": 0.0}, "ground_state": {"method": "r²SCAN", "program": "dft", "energy_above_hull_meV_per_atom": 0, "magnetic_order": "none"}, "notes_on_the_results": {"notes": ["Every transition is moved up by 0.46 eV, which makes the least direct gap 4.38 eV, as in HSE06. The band gap in HSE06 is 3.95 eV, and without phonons nothing is absorbed between the two.", "The transition across r²SCAN's least direct gap, at Γ, is forbidden or nearly so: its Kane energy 2|p|²/m is under 0.01 eV. The first transition at that point whose mean Kane energy is 1 eV or more lies 1.72 eV higher.", "Direct absorption that is under 1 per μm, but can still matter in a thick piece, begins at the least direct gap of 4.38 eV.", "Up to 11 eV, the mean ε₂, smoothed by 0.1 eV, has peaks of 5.6 at 7.1 eV and 4.2 at 8.2 eV."]}, "run_times": {"this_property": ["HSE06 single point with band energies (10 atoms, 3×3×3 k-mesh, bands at 3 k-points): 8 s on 16 vCPUs (Intel Xeon).", "r²SCAN single point with independent-particle optics (10 atoms, 5×5×5 k-mesh, 54 bands, k·p interpolation between the k-points): 20 s on 4 vCPUs (Intel Xeon).", "r²SCAN single point with independent-particle optics (10 atoms, 5×5×5 k-mesh, 1 k-point for the optics, 20 empty bands): 6 s on 4 vCPUs (Intel Xeon).", "Together these used 3.9 vCPU-minutes."]}}